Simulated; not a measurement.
{"formula": "Mn3Ta2O8", "space_group": "I4_1/a", "property": "relaxed structure and ground state", "method": {"name": "r²SCAN", "program": "dft", "spin_orbit_shift_from": {"band gap": "r²SCAN+SOC", "formation energy": "r²SCAN+SOC"}, "in_general": "The crystal is relaxed with density functional theory in a plane-wave PAW code, using r²SCAN, a meta-GGA functional, with spin. DFT starts from a learned potential's guess (PET-MAD or PET-OMat) where that lies near the starting structure, and from the starting structure too where the guess goes far. A few collinear magnetic orders are tried wherever a moment survives, and the relaxation keeps the starting symmetry unless such an order lowers it. All this is at 0 K, for perfectly ordered crystals, without zero-point energy, spin–orbit coupling, a Hubbard U or long-range dispersion forces."}, "values": {"volume_Å3_per_atom": 11.89, "density_g_per_cm3": 7.04, "formation_energy_eV_per_atom": -2.581, "cohesive_energy_eV_per_atom": 6.3, "band_gap_eV": 2.27, "least_direct_gap_eV": 2.28, "formation_energy_with_spin_orbit_eV_per_atom": -2.579, "band_gap_with_spin_orbit_eV": 2.24, "magnetic_order": "antiferromagnetic", "net_spin_moment_μB_per_formula_unit": 0.0, "largest_atomic_spin_moment_μB": 4.21}, "structure": {"origin_choice": 2, "cell": {"a": 11.233, "c": 9.797}, "sites": [["Mn", "4a", 0, 0.25, 0.125], ["Mn", "4b", 0, 0.25, 0.625], ["Mn", "16f", 0.1131, 0.0428, 0.4087], ["Ta", "16f", 0.075, 0.0541, 0.8697], ["O", "16f", 0.0375, 0.3964, 0.0209], ["O", "16f", 0.0499, 0.377, 0.4689], ["O", "16f", 0.066, 0.4487, 0.7545], ["O", "16f", 0.1746, 0.4605, 0.2487]], "relaxed_in": "r²SCAN", "starting_structure": "a measured one from the Crystallography Open Database", "before_relaxation": {"space_group": "I4_1/a", "origin_choice": 2, "cell": {"a": 11.213, "c": 9.772}, "sites": [["Mn", "4a", 0, 0.25, 0.125], ["Mn", "4b", 0, 0.25, 0.625], ["Mn", "16f", 0.1206, 0.0479, 0.4031], ["Ta", "16f", 0.0776, 0.0562, 0.8703], ["O", "16f", 0.0371, 0.3971, 0.0187], ["O", "16f", 0.0491, 0.379, 0.4598], ["O", "16f", 0.0589, 0.4478, 0.7507], ["O", "16f", 0.1828, 0.4632, 0.2421]]}}, "measured": ["Measured at 100 K: a = 11.213 Å and c = 9.772 Å (Rickert et al., Inorganic Chemistry, 2015; COD 4343261). The relaxed volume is 0.6% larger. In the measured cell, the relaxed fractional coordinates put every atom within 0.12 Å of its measured place."], "notes_on_the_results": {"notes": ["Relaxed Mn₃Ta₂O₈: space group I4_1/a, 52 atoms in the primitive cell, 11.89 Å³ per atom, 7.04 g/cm³", "Neighbours: Mn1 has 4 O at 1.98 Å [MnO₄ tetrahedron, angles 105 to 118°]. Mn2 has 8 O (4 at 2.17 and 4 at 2.67 Å). Mn3 has 7 O at 1.99 to 2.84 Å. Ta has 6 O at 1.93 to 2.11 Å [TaO₆ octahedron, angles 75 to 106°]. O1 has 2 Mn at 1.98 and 2.62 Å and 2 Ta at 2.02 and 2.11 Å. O2 has 1 Ta at 1.95 Å and 3 Mn (1 at 2.12, 1 at 2.17 and 1 at 2.33 Å). O3 has 1 Ta at 1.95 Å and 3 Mn (1 at 1.99, 1 at 2.04 and 1 at 2.67 Å). O4 has 2 Ta at 1.93 and 2.01 Å (150° apart) and 2 Mn at 2.55 and 2.84 Å. The shortest Mn–Mn distance is 3.25 Å, Ta–Ta 3.29 Å and Mn–Ta 3.31 Å.", "Formation energy: −2.581 eV per atom, from antiferromagnetic δ-Mn (space group Im-3m, lower in r²SCAN than its usual form), bcc Ta (space group Im-3m) and O₂ molecules.", "Magnetism: antiferromagnetic, with no net moment. Spins are opposed in all of the Mn3–Mn3 pairs at 3.25 Å and in all at 3.34 Å. The moments within atomic spheres, whose radii are about 0.4 of each atom's shortest bond and so grow with it, are Mn1 ±3.86, Mn2 ±4.21, Mn3 ±3.98, O1 ±0.05 μB.", "This is the lowest state found from 54 collinear starts. On the structure relaxed from parallel spins, rougher runs with fewer k-points give the states these energies in meV per Mn, by the share of pairs that are opposed: this order (all of Mn3–Mn3 at 3.31 Å, all at 3.33 Å, none of Mn1–Mn3 at 3.84 Å and all of Mn1–Mn2 at 4.90 Å), −34; all of Mn3–Mn3 at 3.31 Å, all at 3.33 Å, all of Mn1–Mn3 at 3.84 Å and none of Mn1–Mn2 at 4.90 Å, −33; none of Mn3–Mn3 at 3.31 Å, all at 3.33 Å, half of Mn1–Mn3 at 3.84 Å and all of Mn1–Mn2 at 4.90 Å, −32; parallel, 0. With each relaxed and with the full k-points, this state lies 36 meV per Mn below parallel spins. The list leaves out further states, from −32 up.", "Band gap (r²SCAN): 2.27 eV, indirect, from the zone-boundary point k = (0.5, 0.5, 0.5) to Γ. The least direct gap is 2.28 eV, at Γ. Here k is in the reciprocal axes of the conventional cell.", "Band gap in r²SCAN, with spin–orbit coupling: 2.24 eV, against 2.27 eV without it.", "Spin moments in μB with the coupling (and without it, on the same k-mesh), given without their signs, and started from the ground state's own along c: Mn 3.86 to 4.21 (3.86 to 4.21). Orbital moments aren't counted.", "In r²SCAN the coupling raises the formation energy by 0.002 eV per atom, to −2.579."]}, "run_times": {"this_calculation": ["The learned potential PET-OMat, first guess at the structure, which DFT may not use (52 atoms): 11 s on 4 vCPUs (Intel Xeon).", "r²SCAN single point, 60 runs (spin-polarised): from 9 s to 81 s (both of those: 52 atoms, 16 k-points, light settings) on 16 vCPUs, summing to 27 min.", "r²SCAN relaxation, 3 runs (52 atoms, 3×3×3 k-mesh, spin-polarised): from 30 s (7 steps) to 3.0 min (10 steps) on 16 vCPUs, summing to 4.5 min.", "r²SCAN single point with band energies, 2 runs (52 atoms, 4×4×4 k-mesh, spin-polarised): 55 s (bands at 22 k-points) and 3.3 min (bands at 27 k-points) on 16 vCPUs (AMD EPYC).", "r²SCAN+SOC single point with band energies (52 atoms, 16 k-points, bands at 9 k-points): 11 min on 16 vCPUs (AMD EPYC).", "Together these used 12 vCPU-hours."]}}